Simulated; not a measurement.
{"formula": "Ag2InAlTe4", "space_group": "I-4", "property": "Seebeck coefficient against doping and temperature", "of": {"carriers": "electrons"}, "method": {"name": "Boltzmann equation at a constant relaxation time, on HSE06's bands with spin–orbit coupling, as our own script fitted them to its levels and r²SCAN's", "program": "The DFT code and BoltzTraP2 26.3.1", "known_error": "In our tests on 16 doped crystals with gaps under 1 eV in r²SCAN, it missed 66 measured coefficients by 20 μV/K in the median, and nine in ten by under 70."}, "notes": ["BoltzTraP2 interpolated the bands from 222 k-points that symmetry leaves distinct, and misses further points near the edges by about 2 meV.", "Each mass is that of one parabolic band with as many electrons and the same conductivity or Seebeck coefficient.", "The values without an axis are for grains of all orientations side by side.", "While one sign of carrier conducts, the coefficient depends on how the relaxation time changes with energy, and not on its length. The second set of values has scattering in proportion to the density of states, which in doped crystals missed measurements by more, nearly always falling short, and sometimes had the wrong sign.", "Doping only moves the Fermi level in the static crystal's bands, which is crude at 10²¹ per cm³. Phonon drag and polarons are left out, and whether the crystal can be so doped or so heated isn't calculated.", "The remaining notes are on the crystal's structure and ground state.", "r²SCAN+rVV10 puts Cu's and Ag's filled d levels too high, so such a compound's gap is typically 0.6 to 1.1 eV too narrow, and can close.", "With spin–orbit coupling a gap in r²SCAN+rVV10 is usually too narrow, so it needn't be nearer the real one than the gap without."], "caution": "Some of these results are doubtful; see the notes after them.", "values": {"net_doping_per_cm3": [1e+18, 1e+19, 1e+20, 1e+21], "seebeck_coefficient_microvolt_per_K": {"300 K": [-228, -80, -47, null], "600 K": [-323, -151, -85, null], "900 K": [-402, -222, -124, null]}, "seebeck_coefficient_with_scattering_by_density_of_states_microvolt_per_K": {"300 K": [-176, -41, 34, null], "600 K": [-259, -87, 32, null], "900 K": [-315, -131, 9, null]}, "seebeck_coefficient_by_axis_microvolt_per_K": {"a": {"300 K": [-228, -81, -47, null], "600 K": [-324, -152, -88, null], "900 K": [-404, -225, -130, null]}, "c": {"300 K": [-227, -79, -45, null], "600 K": [-322, -149, -79, null], "900 K": [-396, -216, -110, null]}}, "conductivity_over_relaxation_time_1e18_per_ohm_m_s": {"300 K": [0.21, 1.8, 11, null], "600 K": [0.19, 1.7, 10, null], "900 K": [0.15, 1.4, 9.1, null]}, "conductivity_over_relaxation_time_by_axis_1e18_per_ohm_m_s": {"a": {"300 K": [0.21, 1.9, 11, null], "600 K": [0.19, 1.7, 11, null], "900 K": [0.16, 1.5, 9.6, null]}, "c": {"300 K": [0.21, 1.8, 10, null], "600 K": [0.18, 1.6, 9.6, null], "900 K": [0.15, 1.4, 8.2, null]}}, "undoped_seebeck_coefficient_microvolt_per_K": {"900 K": -434}, "undoped_seebeck_coefficient_with_scattering_by_density_of_states_microvolt_per_K": {"900 K": -734}, "undoped_seebeck_coefficient_by_axis_microvolt_per_K": {"a": {"900 K": -448}, "c": {"900 K": -405}}, "undoped_conductivity_over_relaxation_time_1e18_per_ohm_m_s": {"900 K": 0.0011}, "undoped_conductivity_over_relaxation_time_by_axis_1e18_per_ohm_m_s": {"a": {"900 K": 0.0011}, "c": {"900 K": 0.001}}, "undoped_carriers_of_each_sign_per_cm3": {"900 K": 5300000000000000.0}, "fermi_level_above_the_conduction_band_bottom_eV": {"300 K": [0.01, 0.12, 0.39, null], "600 K": [-0.06, 0.1, 0.36, null], "900 K": [-0.16, 0.04, 0.31, null]}, "conductivity_mass_in_electron_masses": {"300 K": [0.13, 0.15, 0.25, null], "600 K": [0.15, 0.17, 0.27, null], "900 K": [0.18, 0.2, 0.31, null]}, "seebeck_mass_in_electron_masses": {"300 K": [0.12, 0.13, 0.34, null], "600 K": [0.13, 0.14, 0.32, null], "900 K": [0.16, 0.18, 0.34, null]}, "highest_power_factor_over_relaxation_time_1e10_W_per_m_K2_s": {"300 K": 2.9, "600 K": 9.6, "900 K": 18}, "doping_at_that_power_factor_per_cm3": {"300 K": 2e+20, "600 K": 3e+20, "900 K": 3e+20}, "seebeck_coefficient_at_that_power_factor_microvolt_per_K": {"300 K": -42, "600 K": -70, "900 K": -94}, "with_a_coefficient_of_at_least_100_microvolt_per_K": {"highest_power_factor_over_relaxation_time_1e10_W_per_m_K2_s": {"300 K": 1.3, "600 K": 4.4, "900 K": 18}, "doping_at_that_power_factor_per_cm3": {"300 K": 4e+18, "600 K": 3e+19, "900 K": 3e+20}, "seebeck_coefficient_at_that_power_factor_microvolt_per_K": {"300 K": -134, "600 K": -100, "900 K": -101}}, "gap_of_these_bands_eV": 1.32}, "structure": {"cell": {"a": 6.407, "c": 12.401}, "sites": [["Ag", "2a", 0, 0, 0], ["Ag", "2c", 0, 0.5, 0.25], ["In", "2b", 0, 0, 0.5], ["Al", "2d", 0, 0.5, 0.75], ["Te", "8g", 0.2374, 0.2584, 0.8693]], "relaxed_in": "r²SCAN+rVV10", "starting_structure": "a calculated one, made by putting other elements into a structure from the Materials Project or the Crystallography Open Database and relaxing it with the learned potential PET-OMat"}, "ground_state": {"method": "r²SCAN+rVV10", "program": "dft", "energy_above_hull_meV_per_atom": 0, "magnetic_order": "none"}, "notes_on_the_results": {"notes": ["The bands are r²SCAN's, corrected by a fit to HSE06's own levels at 35 k-points. Near the edges the fit misses a point that is left out of it by about 2 meV, on average.", "The bands have a gap of 1.32 eV, against a gap of 0.94 eV in r²SCAN with spin–orbit coupling.", "Within 0.3 eV of their bottom, the conduction bands have minima at Γ (one valley).", "The undoped values hang on the gap, and the coefficient above all on the assumption that electrons and holes have the same relaxation time. At 900 K they hold only for a perfect crystal, since a real one's defects can outnumber so few carriers. At 300 and 600 K the gap is too wide for the sums to give them.", "A null Seebeck coefficient at one doping is where the Fermi level would lie over 0.5 eV beyond the gap, which wasn't calculated.", "The highest power factor is sought among the dopings of 10¹⁷ to 10²¹ per cm³ that give the coefficient the carriers' own sign, and leave the Fermi level within 0.5 eV of the gap. At 300, 600 and 900 K its coefficient is under 100 μV/K in size, so the carriers' own conduction of heat would leave a poor thermoelectric."]}, "run_times": {"this_property": ["r²SCAN single point, 2 runs (8 atoms): 15 s (36 k-points) and 30 s (144 k-points) on 4 vCPUs (Intel Xeon).", "r²SCAN single point with band energies, 2 runs (8 atoms, 36 k-points): 8 s (bands at 3 k-points) and 37 s (bands at 49 k-points) on 4 vCPUs.", "r²SCAN+SOC single point with band energies, 4 runs (8 atoms, 36 k-points): from 16 s (bands at 24 k-points) to 85 s (bands at 96 k-points) on 16 vCPUs (AMD EPYC), summing to 2.9 min.", "r²SCAN+SOC single point with band energies (8 atoms, 36 k-points, bands at 5 k-points): 28 s on 4 vCPUs (AMD EPYC).", "Gaussian-process model of a hybrid's correction to the bands, 3 runs: 1 to 2 s each on 4 vCPUs (Intel Xeon), summing to 5 s.", "HSE06+SOC single point with band energies, 2 runs (8 atoms, 16 k-points, light settings): 3.4 min (bands at 12 k-points) and 4.1 min (bands at 18 k-points) on 16 vCPUs (AMD EPYC).", "BoltzTraP2, band interpolation and Boltzmann transport (8 atoms, 10 bands, 222 irreducible k-points): 13 s on 4 vCPUs (Intel Xeon).", "BoltzTraP2, band interpolation and search for valleys (8 atoms, 10 bands, 222 irreducible k-points): 12 s on 4 vCPUs (Intel Xeon).", "Together these used 2.9 vCPU-hours."]}}